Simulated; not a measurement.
{"formula": "NiF2", "space_group": "P4_2/mnm", "property": "sound speeds, the Debye temperature, and rough estimates of the thermal conductivity", "method": {"name": "Christoffel's equation for sound, starting from the crystal as relaxed in LDA", "program": "dft", "run_in": "LDA", "by_quantity": ["Debye temperature, longitudinal speed of sound, transverse speed of sound: LDA, from the elastic constants"], "in_general": "The elastic constants, from strained cells in the ground state's own method, give the speeds and the Debye temperature. Cahill's model gives the conductivity of a glass, and Slack's formula a rough one for the crystal, with no scattering calculated and the anharmonicity guessed from Poisson's ratio. In our test on 51 measured crystals, with r²SCAN's elastic constants, Slack's was typically off by a factor of 2.6, either way. The ground state's own program gives the stresses. Our own scripts fit the elastic constants to them, and apply the published formulas."}, "structure": {"cell": {"a": 4.545, "c": 2.991}, "sites": [["Ni", "2a", 0, 0, 0], ["F", "4f", 0.302, 0.302, 0]], "relaxed_in": "LDA", "starting_structure": "a measured one from the Crystallography Open Database"}, "values": {"longitudinal_sound_speed_of_a_polycrystal_in_km/s": 6.24, "shear_sound_speed_of_a_polycrystal_in_km/s": 2.81, "Debye_mean_of_the_sound_speeds_in_km/s": 3.06, "highest_sound_speed_in_any_direction_in_km/s": 7.15, "lowest_sound_speed_in_any_direction_in_km/s": 1.48, "acoustic_impedance_of_a_polycrystal_in_MRayl": 32.4, "Debye_temperature_from_the_elastic_constants_in_K": 419, "least_lattice_thermal_conductivity_at_300_K_by_Cahill's_model_in_W/(m_K)": 1.16, "lattice_thermal_conductivity_at_300_K_by_Slack's_formula_in_W/(m_K)": 2.8}, "notes_on_the_results": {"notes": ["Sound, from the elastic constants by the DFT code's LDA: in a polycrystal 6.24 km/s lengthwise and 2.81 in shear, from a bulk modulus of 147 GPa, a shear modulus of 41.2 GPa and a density of 5.20 g/cm³. Its acoustic impedance is 32.4 MRayl.", "The three waves' speeds in km/s are 5.63, 4.65 and 2.84 along a; 6.81, 2.84 and 2.84 along c. Over all directions they range from 1.48 to 7.15.", "Debye temperature: 419 K, from a mean speed of 3.06 km/s, which is over the single crystal's directions and weights the slowest waves most.", "Cahill's model gives 1.16 W/(m K) at 300 K for the conductivity that its lattice would have as a glass, which is roughly the least that it could have.", "Slack's formula gives 2.8 W/(m K) at 300 K, for 6 atoms in the primitive cell and a Grüneisen parameter of 2.33, which is only guessed from Poisson's ratio, 0.37. No scattering of phonons was calculated."]}, "run_times": {"this_calculation": ["LDA relaxation in a fixed cell for the elastic constants, 5 runs (6 atoms, 800 k-points, spin-polarised): from 4 s (1 step) to 41 s (5 steps) on 16 vCPUs (AMD EPYC), summing to 99 s."]}}